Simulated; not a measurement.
{"formula": "DyCu3Ga2", "space_group": "P6/mmm", "property": "Bader charges", "method": {"name": "r²SCAN, with Bader's analysis of the density", "program": "our DFT code", "known_error": "In our tests on ten compounds of lanthanides with 4f in the core, our DFT code's charge on the lanthanide was 0.03 to 0.08 e higher than VASP's, and no other element's differed by more."}, "notes": ["A Bader charge is not an oxidation state: in a salt it's usually smaller, and in an alloy it also counts how the atoms share the space.", "Our own script averages the atoms' charges, and gives any maximum of the density on a bond between two like atoms of a non-metal or metalloid to those atoms.", "Electrons between the atoms, as in an electride, count as an atom's unless the density has a maximum there.", "The remaining notes are on the crystal's structure and ground state.", "A real form can lie above another if it is made at high pressure or temperature. DFT can also misrank two forms, as r²SCAN puts rutile above anatase, and hcp Co above bcc.", "Dy is calculated as trivalent, with its 4f electrons held in the core, so their moment and levels are left out. Its PAW file is pslibrary's, regenerated with an added f projector that was set by agreement with VASP."], "values": {"mean_charges_e": {"Dy": 1.58, "Cu": -0.44, "Ga": -0.12}, "mean_basin_volumes_Å3": {"Dy": 17.2, "Cu": 15.3, "Ga": 15.1}}, "structure": {"cell": {"a": 5.24, "c": 3.925}, "sites": [["Dy", "1a", 0, 0, 0], ["Cu", "3g", 0.5, 0, 0.5], ["Ga", "2c", "1/3", "2/3", 0]], "relaxed_in": "r²SCAN", "starting_structure": "a calculated one from the Materials Project"}, "ground_state": {"method": "r²SCAN", "program": "our DFT code", "energy_above_hull_meV_per_atom": 68, "magnetic_order_without_4f_moments": "none"}, "notes_on_the_results": {"notes": ["The remaining notes are on the crystal's structure and ground state.", "The crystal lies 68 meV per atom above another structure of this formula, one built by analogy with a form of ErCu₃Ga₂, in space group Cmmm."]}, "run_times": {"this_property": ["Our DFT code, r²SCAN single point with Bader charges (6 atoms, 1,300 k-points): 25 s on 4 vCPUs (AMD EPYC)."]}}